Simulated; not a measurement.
{"formula": "RbNdMo2O8", "space_group": "Pbcn", "property": "effective masses", "method": {"name": "r²SCAN without spin–orbit coupling or phonons, as the bare bands' conductivity masses, averaged over each edge's carriers at 300 K", "program": "Our DFT code and BoltzTraP2 26.3.1"}, "notes": ["A carrier's mass is the harmonic mean over directions.", "The distance to the next band is the least at one k-point, among the states within 0.1 eV of the edge.", "Real 4f levels, which are left out, can lie within the gap, and then take the place of a band edge.", "Values are capped at 50 mₑ. A heavier mass is only rough, and the interpolation's noise can make it far too light.", "The remaining notes are on the crystal's structure and ground state.", "Nd is calculated as trivalent, with its 4f electrons held in the core, so their moment and levels are left out. Its PAW file is pslibrary's, regenerated with an added f projector that was set by agreement with VASP.", "The gap in r²SCAN is usually too narrow, but the 4f levels that are left out, above all Pr's and Tb's, can really lie inside a wide gap, and make the real one narrower still."], "caution": "Some of these results are doubtful; see the notes after them.", "structure": {"cell": {"a": 5.184, "b": 19.056, "c": 8.261}, "sites": [["Rb", "4c", 0, 0.2299, 0.25], ["Nd", "4c", 0, 0.9933, 0.25], ["Mo", "8d", 0.0197, 0.3995, 0.5158], ["O", "8d", 0.1034, 0.3156, 0.9748], ["O", "8d", 0.2348, 0.4091, 0.683], ["O", "8d", 0.2205, 0.4015, 0.3431], ["O", "8d", 0.2452, 0.4629, 0.0011]], "relaxed_in": "r²SCAN", "starting_structure": "a measured one from the Crystallography Open Database"}, "values": {"electron_mass_mₑ": 3.1, "electron_masses_by_direction_mₑ": {"along a": 2.0, "along c": 2.2, "along b": 32}, "electron_density_of_states_mass_mₑ": 3.3, "effective_density_of_conduction_states_at_300_K_per_cm3": 1.5e+20, "conduction_bottom_at": "Γ", "distance_to_the_next_conduction_band_eV": 0.0, "hole_mass_mₑ": 4.4, "hole_masses_by_direction_mₑ": {"along c": 2.1, "along a": 4.8, "along b": "over 50"}, "hole_density_of_states_mass_mₑ": 7.8, "effective_density_of_valence_states_at_300_K_per_cm3": 5.5e+20, "valence_top_at": "Γ", "distance_to_the_next_valence_band_eV": 0.0}, "ground_state": {"method": "r²SCAN", "program": "our DFT code", "energy_above_hull_meV_per_atom": 0, "magnetic_order_without_4f_moments": "none"}, "notes_on_the_results": {"notes": ["Holes, whose edge lies at Γ: 2.10 mₑ along c, 4.80 along a and 640 along b, with a harmonic mean of 4.37. Their density-of-states mass, with all bands and valleys, is 7.83 mₑ. Two bands meet at the edge, to within 5 meV."], "on_the_method": {"known_error": "We have no test on bands as narrow as its electrons' and holes', whose masses depend strongly on the functional, and whose real carriers often hop as small polarons."}}, "run_times": {"this_property": ["Our DFT code, r²SCAN single point with band energies, 5 runs (48 atoms, 12 k-points): from 19 s (bands at 24 k-points) to 2.5 min (bands at 320 k-points) on 16 vCPUs (AMD EPYC), summing to 7.7 min.", "BoltzTraP2, band interpolation and Boltzmann transport (48 atoms, 26 bands, 327 irreducible k-points): 8 s on 4 vCPUs (AMD EPYC).", "Together these used 2.1 vCPU-hours."]}}